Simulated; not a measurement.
{"formula": "KAgBiCl6", "space_group": "C2", "property": "Bader charges", "method": {"name": "r²SCAN+rVV10, with Bader's analysis of the density", "program": "our DFT code", "known_error": "In our tests on over 100 crystals, our DFT code's and VASP's mean charges of an element differed by 0.01 e in the median, and by about 0.3 e at most, in perchlorates, where our DFT code's match a calculation with all the electrons."}, "notes": ["Sites are numbered by element in the order of the structure's list, and are given only where an element's atoms differ by 0.05 e or more.", "A Bader charge is not an oxidation state: in a salt it's usually smaller, and in an alloy it also counts how the atoms share the space.", "Our own script averages the atoms' charges, and gives any maximum of the density on a bond between two like atoms of a non-metal or metalloid to those atoms.", "The values leave out spin–orbit coupling.", "The remaining notes are on the crystal's structure and ground state.", "Without a U, the gap in r²SCAN+rVV10 of a compound with moments on an open d shell can be several times too narrow.", "r²SCAN+rVV10 can choose the wrong magnetic order, or give one to a crystal that really has none."], "structure": {"cell": {"a": 7.134, "b": 11.601, "c": 6.555, "beta": 93.84}, "sites": [["K", "2a", 0, 0, 0], ["Ag", "2b", 0, 0.3234, 0.5], ["Bi", "2b", 0, 0.6651, 0.5], ["Cl", "4c", 0.1258, 0.4735, 0.7378], ["Cl", "4c", 0.177, 0.8064, 0.755], ["Cl", "4c", 0.1769, 0.1741, 0.7066]], "relaxed_in": "r²SCAN+rVV10", "starting_structure": "a calculated one from the Alexandria database"}, "values": {"mean_charges_e": {"K": 0.87, "Ag": 0.87, "Bi": 1.76, "Cl": -0.58}, "charges_of_unlike_sites_e": {"Cl1": -0.56, "Cl2": -0.64, "Cl3": -0.56}, "mean_basin_volumes_Å3": {"K": 21.9, "Ag": 17.0, "Bi": 20.6, "Cl": 34.1}}, "ground_state": {"method": "r²SCAN+rVV10", "program": "our DFT code", "energy_above_hull_meV_per_atom": 47, "magnetic_order": "antiferromagnetic"}, "notes_on_the_results": {"notes": ["The basins leave out 3% of the cell, where the density is under 0.001 electrons per bohr³."]}, "run_times": {"this_property": ["Our DFT code, r²SCAN+rVV10 single point with Bader charges (18 atoms, 72 k-points, spin-polarised): 78 s on 16 vCPUs (Intel Xeon)."]}}